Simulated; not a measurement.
{"material": "amorphous In₃₁Zn₂₇Sn₂₃Si₁₉ oxide", "family": "amorphous oxide semiconductors", "design": {"base": "Sn", "second": "Si", "second_percent": 19, "third": "Zn", "third_percent": 27, "fourth": "In", "fourth_percent": 31}, "nominal_atomic_percent": {"In": 12.04, "O": 61.17, "Si": 7.38, "Sn": 8.93, "Zn": 10.49}, "method": "One cell of this glass, which learned potentials quenched from the melt and DFT then relaxed. One cell's values scatter about the glass's. Springs kept the hot anions from pairing. So fast a quench leaves more disorder than a real glass has, and the composition may really crystallise or unmix. VASP then calculated the cells in r²SCAN+rVV10 at one k-point, without spin. A cell counts as relaxed if no force is over 0.15 eV/Å. A learned potential proposes how the ions follow a strain or a field, and directions in which it slides are pinned. That can leave one cell's modulus a fifth too high. The moduli are Voigt's averages, an upper bound. Neighbours are counted within 1.32 times the cation's usual distance to its three nearest anions, and their means are over the cations. The mean bond length averages each kind of bond's median. The formation energy is from the elements' crystals and molecules, whose runs had their own cutoff and k-meshes, with no correction. The electrons' responses are plain r²SCAN's. The spectrum is of independent electrons on a finer mesh, with the empty bands raised by HSE06's shift. Tauc's line is fitted where α is 30,000 to 200,000 per cm, and no gap is given where it ends well below the cells' lowest transitions. The index is at 633 nm, from ε∞ in a finite field, with that spectrum's dispersion.", "check_against_measurements": {"summary": "Against measurements on dense films and bulk glasses of oxides and oxynitrides, this method's mean error, and its root-mean-square error in a change, were: density 1% low and 5% (45 cases); Young's modulus 18% low and 21% (29 cases); index 1% high and 3% (34 cases); dielectric constant κ 3% low and 37% (76 cases); Tauc gap 13% low and 23% (31 cases, and 1 with no value). Over amorphous materials of all sorts, they were 1% high and 2% for 50 bond lengths, and 1% high and 13% for 53 coordination numbers. No formation energy or thermal conductivity was compared.", "properties": {"density": {"bar": "met", "least_change_taken_as_resolved": "12%"}, "Young's modulus": {"bar": "missed, with an error in a change of 21% (23% among films), against a bar of 11% and 64% for predicting no change", "least_change_taken_as_resolved": "26%"}, "refractive index": {"bar": "missed, with an error in a change of 4.1% among films, against a bar of 3.5% and 19% for predicting no change", "least_change_taken_as_resolved": "7%"}, "dielectric constant κ": {"bar": "missed, with an error in a change of 37% (45% among films), against a bar of 15% and 90% for predicting no change", "least_change_taken_as_resolved": "57%"}, "mean bond length": {"bar": "missed, with an error in a change of 2.7% among films, against a bar of 2% and 22% for predicting no change", "least_change_taken_as_resolved": "4%"}, "mean coordination number": {"bar": "missed, with an error in a change of 13% (15% among films), against a bar of 10% and 69% for predicting no change", "least_change_taken_as_resolved": "17%"}}}, "atoms_in_the_cell": {"In": 12, "O": 61, "Si": 7, "Sn": 9, "Zn": 11}, "density_g_per_cm3": 5.449, "youngs_modulus_gpa": 112.245, "mean_coordination": 5.051, "mean_bond_length_angstrom": 2.018, "formation_energy_ev_per_atom": -1.967, "bulk_modulus_gpa": 97.318, "shear_modulus_gpa": 42.915, "failures": [], "structure_from_the_learned_potential": {"cubic_cell_side_angstrom": 10.997, "positions_angstrom": {"In": [[10.734, 6.016, 9.813], [7.126, 5.193, 0.073], [2.278, 10.048, 2.265], [6.634, 2.116, 8.433], [3.073, 1.455, 7.605], [0.866, 3.89, 7.344], [3.426, 10.155, 5.314], [8.03, 8.336, 10.358], [10.702, 4.02, 4.29], [9.878, 9.362, 4.189], [10.669, 6.999, 1.973], [4.72, 5.975, 2.686]], "O": [[0.61, 8.507, 5.118], [6.246, 9.184, 0.043], [0.138, 9.043, 2.346], [4.652, 2.229, 0.745], [6.661, 6.797, 9.62], [8.257, 9.185, 8.379], [8.965, 7.707, 3.198], [5.8, 5.502, 6.34], [10.033, 7.805, 10.917], [7.581, 6.976, 1.156], [0.778, 0.359, 1.216], [9.697, 2.007, 10.845], [4.159, 3.478, 5.612], [1.035, 6.16, 0.445], [7.843, 6.845, 6.958], [1.358, 2.342, 8.687], [6.564, 6.523, 3.58], [0.766, 5.419, 5.645], [9.005, 10.219, 10.812], [10.355, 0.367, 4.298], [9.2, 4.806, 10.875], [4.349, 9.821, 9.436], [3.432, 5.27, 1.26], [1.979, 8.977, 0.386], [8.714, 0.141, 2.386], [7.207, 2.298, 1.607], [9.805, 2.571, 2.969], [2.722, 0.654, 10.281], [3.791, 5.901, 4.657], [2.449, 7.535, 6.776], [3.453, 5.277, 7.311], [4.451, 0.885, 5.691], [4.5, 7.695, 1.407], [10.474, 2.84, 6.053], [10.022, 4.722, 8.244], [4.434, 10.373, 1.429], [1.269, 8.274, 8.885], [3.097, 8.655, 3.998], [5.94, 4.461, 1.671], [6.724, 0.806, 10.226], [8.918, 4.817, 5.227], [0.37, 10.719, 9.646], [4.678, 1.638, 8.797], [5.076, 2.492, 3.338], [6.722, 2.877, 6.552], [7.987, 1.537, 4.618], [1.852, 3.494, 3.469], [8.714, 1.726, 8.241], [1.922, 2.089, 6.014], [10.61, 4.966, 2.416], [8.47, 9.089, 5.677], [7.046, 4.055, 9.269], [2.565, 0.416, 3.793], [1.59, 6.523, 2.948], [10.135, 7.654, 7.339], [3.568, 7.025, 9.36], [0.919, 3.332, 0.522], [10.614, 10.556, 6.993], [2.441, 10.324, 7.281], [6.529, 8.929, 2.622], [1.398, 5.624, 8.572]], "Si": [[8.599, 8.287, 7.048], [5.684, 2.818, 1.828], [4.328, 5.013, 5.971], [2.67, 6.503, 8.098], [5.411, 9.052, 1.424], [7.439, 7.551, 2.665], [9.15, 1.212, 3.55]], "Sn": [[3.187, 2.256, 4.359], [1.991, 6.987, 4.803], [1.649, 4.672, 1.819], [8.178, 0.875, 0.604], [10.884, 9.699, 0.407], [0.888, 1.6, 10.562], [4.734, 0.589, 10.599], [2.36, 9.803, 9.498], [0.725, 8.927, 7.082]], "Zn": [[5.188, 8.076, 9.631], [6.736, 5.581, 8.047], [8.565, 2.812, 6.174], [2.829, 7.017, 0.295], [9.926, 3.502, 1.221], [6.11, 1.856, 5.041], [9.416, 10.936, 8.49], [9.849, 5.833, 6.589], [9.072, 3.373, 9.327], [0.202, 1.047, 5.939], [7.332, 5.84, 5.215]]}}, "structure_relaxed_by_dft": {"cubic_cell_side_angstrom": 10.975, "positions_angstrom": {"In": [[10.706, 6.022, 9.775], [7.124, 5.179, 0.083], [2.277, 10.02, 2.267], [6.625, 2.105, 8.423], [3.066, 1.437, 7.594], [0.879, 3.881, 7.323], [3.445, 10.141, 5.298], [8.011, 8.321, 10.343], [10.674, 4.01, 4.276], [9.865, 9.349, 4.17], [10.635, 6.98, 1.953], [4.699, 5.97, 2.674]], "O": [[0.604, 8.478, 5.112], [6.24, 9.185, 0.049], [0.134, 9.025, 2.347], [4.64, 2.237, 0.709], [6.658, 6.779, 9.604], [8.243, 9.167, 8.37], [8.951, 7.683, 3.2], [5.755, 5.561, 6.352], [10.015, 7.791, 10.888], [7.569, 6.96, 1.162], [0.774, 0.362, 1.218], [9.683, 1.992, 10.819], [4.226, 3.475, 5.532], [1.027, 6.15, 0.429], [7.851, 6.799, 6.971], [1.348, 2.327, 8.665], [6.537, 6.511, 3.587], [0.76, 5.418, 5.622], [8.984, 10.19, 10.817], [10.308, 0.377, 4.311], [9.196, 4.81, 10.854], [4.34, 9.789, 9.427], [3.431, 5.24, 1.243], [1.978, 8.955, 0.389], [8.66, 0.137, 2.4], [7.197, 2.316, 1.578], [9.769, 2.563, 2.959], [2.714, 0.653, 10.257], [3.766, 5.893, 4.639], [2.45, 7.501, 6.763], [3.391, 5.201, 7.264], [4.442, 0.9, 5.694], [4.487, 7.686, 1.4], [10.466, 2.838, 6.043], [10.001, 4.71, 8.22], [4.422, 10.365, 1.435], [1.271, 8.244, 8.877], [3.101, 8.639, 3.988], [5.926, 4.464, 1.675], [6.715, 0.795, 10.207], [8.891, 4.807, 5.196], [0.363, 10.687, 9.623], [4.674, 1.622, 8.771], [5.046, 2.462, 3.296], [6.717, 2.966, 6.582], [7.936, 1.562, 4.626], [1.843, 3.486, 3.448], [8.694, 1.71, 8.211], [1.936, 2.134, 6.007], [10.588, 4.954, 2.409], [8.479, 9.018, 5.664], [7.033, 4.025, 9.282], [2.534, 0.411, 3.801], [1.587, 6.52, 2.923], [10.134, 7.629, 7.364], [3.577, 6.981, 9.323], [0.92, 3.321, 0.517], [10.614, 10.535, 6.978], [2.447, 10.294, 7.262], [6.518, 8.914, 2.627], [1.395, 5.596, 8.565]], "Si": [[8.594, 8.249, 7.055], [5.665, 2.824, 1.803], [4.317, 5.007, 5.943], [2.668, 6.46, 8.072], [5.401, 9.043, 1.428], [7.422, 7.532, 2.674], [9.098, 1.216, 3.561]], "Sn": [[3.172, 2.251, 4.333], [1.98, 6.974, 4.782], [1.643, 4.67, 1.799], [8.163, 0.874, 0.605], [10.864, 9.679, 0.411], [0.886, 1.595, 10.539], [4.727, 0.581, 10.573], [2.355, 9.777, 9.486], [0.737, 8.903, 7.073]], "Zn": [[5.185, 8.049, 9.613], [6.733, 5.525, 8.038], [8.559, 2.819, 6.179], [2.825, 6.988, 0.279], [9.895, 3.496, 1.218], [6.061, 1.994, 5.049], [9.404, 10.911, 8.471], [9.825, 5.813, 6.569], [9.07, 3.362, 9.305], [0.224, 1.049, 5.93], [7.303, 5.822, 5.219]]}}, "run_times": ["melt and quench on the learned potential PET-MAD-S 1.6 (with VASP's single points, to correct its pressure), 6 runs (98 to 103 atoms): 3,144 to 7,580 s each on 16 vCPUs (AMD EPYC, Intel Xeon).", "r²SCAN+rVV10 relaxation in VASP, 6 runs (98 to 103 atoms): 900 to 1,243 s each on 16 vCPUs (AMD EPYC, Intel Xeon).", "r²SCAN response to a field in VASP, 4 runs (98 to 103 atoms): 2,467 to 3,480 s each on 16 vCPUs (AMD EPYC).", "r²SCAN+rVV10 force constants in VASP, 4 runs (98 to 103 atoms): 1,647 to 2,849 s each on 16 vCPUs (AMD EPYC, Intel Xeon).", "r²SCAN+rVV10 elastic constants in VASP, 6 runs (98 to 103 atoms): 2,016 to 4,433 s each on 16 vCPUs (AMD EPYC, Intel Xeon).", "HSE06 levels in VASP, 4 runs (98 to 103 atoms): 239 to 325 s each on 16 vCPUs (AMD EPYC).", "r²SCAN optical spectrum in VASP, 4 runs (98 to 103 atoms): 1,223 to 1,743 s each on 16 vCPUs (AMD EPYC, Intel Xeon)."]}